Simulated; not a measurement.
{"formula": "Li2CrTiS4", "space_group": "P2/m", "property": "band gap", "method": {"name": "HSE06, without phonons or spin–orbit coupling", "program": "dft", "known_error": "In our tests on 44 magnetic insulators of 3d metals, HSE06 missed the measured gap, mostly an edge of absorption, by 0.7 eV on average, and was usually too wide."}, "notes": ["The least direct gap is taken within one spin.", "HSE06's band edges were sought on its k-mesh, at points where the ground state's bands lie at or near their edges, and where its own levels pointed to a narrower gap. So a place that symmetry doesn't fix is usually taken from those bands, and is only rough.", "HSE06 can open a false gap in a magnetic chalcogenide, pnictide or intermetallic compound of V, Cr, Fe, Co or Ni that is really a metal, or make a real gap far too wide: in one of our tests three times the measured one.", "Coordinates of k are in the reciprocal axes of the conventional cell.", "The remaining notes are on the crystal's structure and ground state.", "Without a U, r²SCAN can turn an insulating sulfide or selenide with moments into a metal, as r²SCAN did GaV₄S₈ in our tests, though most such metals had no gap in HSE06 either.", "r²SCAN can give a metal moments that are too large, or that the real one lacks, and can choose the wrong order."], "caution": "The crystal's structure or ground state is in some doubt; see the notes after the results.", "structure": {"cell": {"a": 6.049, "b": 3.508, "c": 6.372, "beta": 108.58}, "sites": [["Li", "1a", 0, 0, 0], ["Li", "1e", 0.5, 0.5, 0], ["Cr", "1f", 0, 0.5, 0.5], ["Ti", "1g", 0.5, 0, 0.5], ["S", "2m", 0.2356, 0, 0.7276], ["S", "2n", 0.2502, 0.5, 0.2672]], "relaxed_in": "r²SCAN", "starting_structure": "a calculated one, made by putting other elements into a structure from the Materials Project or the Crystallography Open Database and relaxing it with the learned potential PET-OMat"}, "values": {"band_gap_eV": 0.92, "gap_type": "indirect", "valence_top_at": "near k = (0.5, 0.18, −0.35)", "conduction_bottom_at": "zone-boundary point k = (0.5, 0.5, −0.5)", "least_direct_gap_eV": 1.71, "least_direct_gap_at": "zone-boundary point k = (0.5, 0.5, −0.5)"}, "ground_state": {"method": "r²SCAN", "program": "dft", "energy_above_hull_meV_per_atom": 30, "band_gap_eV": 0.0, "magnetic_order": "ferrimagnetic", "kind_of_order_is_decided_in_this_method": false}, "notes_on_the_results": {"notes": ["Both edges belong to the minority spin.", "The structure was relaxed as a metal's, since r²SCAN leaves it no gap.", "The remaining notes are on the crystal's structure and ground state.", "The magnetic order is undecided, since the lowest states are too close to rank with confidence.", "Against the structure on which the magnetic orders were first compared, the lowest one's relaxation strains the crystal by up to 1.6%."]}, "run_times": {"this_property": ["HSE06 single point with band energies, 3 runs (8 atoms, 128 k-points, spin-polarised): from 39 s to 91 s (both of those: bands at 7 k-points) on 16 vCPUs (Intel Xeon), summing to 3.0 min.", "PBEsol+U single point, 2 runs (8 atoms, 24 k-points, spin-polarised): 6 to 7 s each on 4 vCPUs (Intel Xeon).", "PBEsol+U search for the lowest filling of the orbitals (8 atoms, 24 k-points, spin-polarised, light settings): 76 s on 4 vCPUs (Intel Xeon).", "Together these used 53 vCPU-minutes."]}}